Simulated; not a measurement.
{"material": "amorphous C₆₉H₃₁ at 1.988 g/cm³", "nominal_atomic_percent": {"C": 69.0, "H": 31.0}, "how_its_cells_were_made": "Learned potentials (NEPs) cooled 6 melts of about 129 atoms (starting temperature 4000 K) at 35 K/ps, at the stated density. Of several coolings of each, the amorphous one of lowest energy was annealed by the learned potential PET-MAD. The amorphous ones were 6 from NEP89. VASP, in r²SCAN+rVV10 without spin, then relaxed each glass's atoms at 0 K. Springs hindered gas molecules from forming while it was hot. The density is an input. So fast a quench leaves far more dangling bonds than a real film has, and the composition may really crystallise or unmix.", "cell": "Number 4 of 6. One cell's values scatter about the glass's.", "atoms_in_the_cell": {"C": 89, "H": 40}, "structure": {"method": "A learned potential's quench, last relaxed in r²SCAN+rVV10 by our DFT code.", "cubic_cell_side_angstrom": 9.749, "positions_angstrom": {"C": [[1.72, 8.23, 5.5], [6.41, 6.94, 6.8], [8.76, 1.15, 5.84], [9.23, 1.29, 4.51], [2.62, 5.32, 6.0], [5.32, 5.85, 7.05], [6.76, 2.64, 9.13], [2.87, 6.53, 6.89], [5.35, 9.46, 5.05], [5.07, 2.24, 7.51], [3.39, 0.06, 6.59], [4.03, 6.33, 7.86], [2.62, 0.18, 1.05], [0.79, 8.28, 1.71], [1.84, 7.46, 6.77], [9.22, 7.65, 7.37], [8.6, 8.04, 9.74], [6.4, 2.07, 1.72], [6.29, 4.5, 5.2], [3.74, 5.1, 4.96], [9.68, 4.01, 4.57], [7.03, 0.62, 3.57], [1.02, 1.98, 7.17], [0.82, 7.76, 7.74], [4.82, 0.22, 2.12], [4.71, 1.37, 9.74], [2.4, 3.83, 2.28], [8.92, 6.53, 2.44], [6.28, 2.79, 7.85], [2.4, 9.39, 5.56], [3.8, 5.2, 0.47], [6.64, 0.23, 4.82], [8.45, 0.94, 3.39], [9.52, 1.36, 6.97], [8.44, 4.37, 8.89], [3.18, 0.84, 7.71], [9.11, 0.96, 2.15], [0.74, 1.91, 4.32], [1.86, 1.29, 8.18], [9.73, 4.44, 3.17], [5.33, 5.0, 0.77], [4.02, 0.6, 1.01], [0.52, 6.96, 2.37], [0.24, 8.12, 0.31], [1.38, 1.84, 3.13], [1.48, 3.12, 6.43], [1.61, 6.12, 2.59], [5.01, 4.91, 5.85], [7.54, 6.43, 5.99], [6.87, 7.52, 8.09], [4.75, 8.55, 4.12], [7.45, 0.53, 6.03], [7.48, 5.18, 5.39], [5.86, 5.08, 2.21], [7.38, 3.13, 2.17], [6.06, 0.93, 2.48], [6.27, 7.92, 0.59], [2.81, 4.17, 8.32], [2.48, 3.34, 9.53], [4.77, 9.65, 6.27], [4.43, 7.57, 8.69], [0.68, 1.35, 2.01], [1.42, 1.12, 0.73], [9.72, 5.0, 9.21], [3.19, 8.05, 2.44], [2.94, 4.08, 0.94], [4.32, 1.47, 8.38], [0.94, 3.12, 5.11], [8.78, 7.25, 5.98], [8.72, 4.41, 5.47], [8.24, 7.76, 8.38], [7.91, 7.64, 2.39], [1.34, 4.76, 2.71], [2.9, 6.74, 2.97], [1.16, 7.92, 9.08], [2.32, 4.11, 6.95], [2.24, 8.75, 1.67], [4.3, 8.86, 2.85], [3.72, 6.31, 4.04], [1.85, 2.1, 9.44], [8.06, 3.2, 9.4], [5.94, 2.03, 0.37], [5.88, 7.73, 9.02], [3.57, 5.23, 8.75], [8.58, 5.18, 2.67], [4.47, 7.3, 4.61], [7.58, 7.98, 0.97], [7.26, 4.48, 2.39], [2.57, 2.57, 2.75]], "H": [[4.74, 2.26, 6.48], [7.51, 9.42, 6.71], [9.55, 5.96, 9.69], [0.53, 4.39, 0.15], [2.31, 0.32, 4.72], [6.33, 3.53, 4.72], [9.56, 6.68, 5.49], [4.79, 7.11, 5.6], [7.74, 4.95, 8.28], [5.43, 0.17, 7.06], [6.85, 1.24, 6.6], [9.16, 0.83, 7.85], [7.01, 7.38, 2.93], [0.57, 5.2, 8.32], [1.1, 8.01, 4.64], [6.01, 7.81, 6.27], [4.1, 8.45, 8.14], [5.89, 5.69, 0.15], [8.55, 0.67, 1.26], [8.34, 8.47, 2.94], [5.52, 7.8, 1.35], [1.7, 5.48, 5.45], [5.79, 6.09, 2.6], [5.19, 4.47, 2.84], [0.71, 0.49, 0.2], [6.9, 3.27, 7.11], [3.55, 4.16, 4.43], [4.69, 4.0, 6.36], [2.2, 7.93, 9.33], [8.62, 8.16, 5.37], [1.32, 0.37, 8.38], [3.47, 6.14, 0.92], [8.88, 4.05, 6.48], [3.9, 7.6, 9.63], [8.39, 2.81, 2.29], [5.82, 5.18, 7.76], [5.54, 4.02, 0.38], [8.76, 2.67, 0.28], [3.42, 2.03, 2.38], [0.22, 9.04, 2.23]]}}, "density": {"method": "It's an input.", "g_per_cm3": 1.99}, "pressure": {"method": "The static pressure at that density, in r²SCAN+rVV10 by our DFT code.", "known_error": "It was within 1.5 GPa of VASP's in 19 films. It depends on the quench, and isn't a prediction of a deposited film's stress.", "gpa": 5.0}, "thermal_conductivity": {"method": "Calculated by the harmonic theory of Allen and Feldman, in r²SCAN+rVV10 without spin, by our plane-wave PAW DFT code. That relaxed the cell's atoms again at its volume, to 0.003 eV/Å, and found its force constants by perturbation theory, at 500 eV and the k-point (¼, ¼, ¼). They were interpolated to 4×4×4 wavevectors. The long-ranged forces of the Born charges are left out in this cell, where the filled and empty levels at that k-point, which may be a defect's, lie within 0.5 eV, and the levels there are smeared by 0.05 eV. A mode's diffusivity sums its couplings to the others by the heat flux, and we gave that sum's delta function a Gaussian's standard deviation of 2.6 meV, which is four spacings of the lower half of the modes. The modes have Bose–Einstein statistics, and the structure is frozen at every temperature. Anharmonicity, the long free paths of sound waves, any electrons' heat and a film's interfaces are left out.", "known_error": "It failed its check, and can read far too low. For 17 films of silicon nitride, silicon and carbon at room temperature, it gave a median 0.7 of the measured value, and 0.4 to 1.0 for eight in ten. It told them apart no better than one constant does. Hydrogenated silicon came out at a third of the measured value, and a bulk diamond-like carbon at under a tenth. Three carbon films read 0.8 to 1.5 at room temperature, and 0.4 to 0.9 at 100 K.", "cautions": ["Some of these results are doubtful; see the notes after them."], "at_300_k_w_per_m_k": 1.23, "along_x_y_and_z_at_300_k_w_per_m_k": [1.65, 0.955, 1.09], "by_temperature_w_per_m_k": {"100 K": 0.377, "150 K": 0.628, "200 K": 0.861, "250 K": 1.06, "300 K": 1.23, "400 K": 1.49, "500 K": 1.66, "600 K": 1.77}, "notes_on_the_results": {"cautions": ["In this cell, halving or doubling the Gaussian changes the value at 100 K by 11%."]}}, "run_times": ["r²SCAN+rVV10 relaxation, perturbation theory and Allen–Feldman sums in our DFT code (129 atoms): 478 s on 16 vCPUs (AMD EPYC)."]}